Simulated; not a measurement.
{"formula": "Sr3NiAg", "space_group": "C2/m", "property": "plasma frequency and Fermi velocity", "method": {"name": "r²SCAN", "program": "The DFT code and BoltzTraP2 26.3.1", "known_error": "In our tests on 28 metals, its plasma frequencies missed the measured ones by 13% in the median and were mostly too high, most of all in the magnets Fe and FeSn, at 1.7 and 2.6 times the measured."}, "notes": ["BoltzTraP2 interpolated the bands from 1231 irreducible k-points. The sums over the Fermi surface are at 300 K, without spin–orbit coupling. The plasma frequency is Drude's, unscreened. All electrons are taken to have one mean free path λ, which isn't calculated. Correlations that make electrons heavier are left out.", "These are the figures of the magnetic order that is given, and can change much with that order."], "caution": "The crystal's structure or ground state is in some doubt; see the notes after the results.", "values": {"plasma_frequency_eV": 2.43, "rms_fermi_velocity_1e5_m_per_s": 3.3, "resistivity_times_mean_free_path_1e-16_ohm_m2": 31.2, "lowest_plasma_frequency_eV": 2.05, "highest_plasma_frequency_eV": 2.99, "resistivity_times_mean_free_path_along_best_axis_1e-16_ohm_m2": 23.0, "resistivity_times_mean_free_path_along_worst_axis_1e-16_ohm_m2": 41.2, "spin_polarisation_of_current_percent": 6}, "structure": {"cell": {"a": 18.255, "b": 4.177, "c": 9.503, "beta": 100.22}, "sites": [["Sr", "4i", 0.0624, 0, 0.3357], ["Sr", "4i", 0.2227, 0, 0.7086], ["Sr", "4i", 0.394, 0, 0.0419], ["Ni", "4i", 0.2352, 0, 0.0307], ["Ag", "4i", 0.4297, 0, 0.3986]], "relaxed_in": "r²SCAN", "starting_structure": "a calculated one from the Alexandria database"}, "ground_state": {"method": "r²SCAN", "program": "dft", "energy_above_hull_meV_per_atom": 48, "magnetic_order": "ferromagnetic", "kind_of_order_is_decided_in_this_method": false}, "notes_on_the_results": {"notes": ["The plasma frequency is 2.99 eV at 5° from [10−1], 2.12 at 30° from [101] and 2.05 along b, with a root mean square of 2.43.", "The resistivity times λ is 23.0 × 10⁻¹⁶ Ω m² at 7° from [10−1], 35.1 along b and 41.2 at 28° from [101], with a harmonic mean of 31.2.", "The mean plasma frequency is 1.77 eV for the majority spin and 1.66 eV for the minority spin, which add in squares. In these sums the two spins have 0.40 and 0.34 states per eV and atom, with root-mean-square velocities of 3.29 and 3.32 × 10⁵ m/s. With one relaxation time, the current's spin polarisation is 6%, in favour of the majority spin.", "The remaining notes are on the crystal's structure and ground state.", "The crystal's relaxation moved far from the starting structure.", "The magnetic order is undecided, since the lowest states are too close to rank with confidence. DFT often gives a metal weak moments that the real one lacks, so this one's may not be real."]}, "run_times": {"this_property": ["r²SCAN single point with band energies, 8 runs (10 atoms, 288 k-points, spin-polarised): from 64 s (bands at 69 k-points) to 2.0 min (bands at 616 k-points) on 16 vCPUs (AMD EPYC), summing to 12 min.", "BoltzTraP2, band interpolation and Boltzmann transport, 4 runs (10 atoms, 13 bands): from 4 s (69 irreducible k-points) to 8 s (1,231 irreducible k-points) on 4 vCPUs (AMD EPYC), summing to 21 s.", "Together these used 3.1 vCPU-hours."]}}